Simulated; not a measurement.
{"formula": "Zr4InBiN2", "space_group": "P-6m2", "property": "orbital make-up of the electronic states", "method": {"name": "r²SCAN, with Löwdin's projections of the states", "program": "our DFT code", "known_error": "In our tests on 61 crystals, our DFT code and VASP agreed within 0.05 eV on a centre and 1 point on a share nine times in ten, but another choice of orbitals often changes a share by 10 to 60% of itself, and typically moves a centre by 0.1 eV, or by 0.3 for an early metal's d and 0.7 for a metal's p."}, "notes": ["Our DFT code projects the states on free atoms' orbitals, made orthogonal by Löwdin's method, and our own script averages over energy, so counts and shares are approximate.", "A shell's centre is the mean energy of the middle 80% of its filled states, over all its element's atoms, and its marks are the means around their 10% and 90% points. Its count includes its share of the bonds, so a formally empty shell has one too.", "What a shell has below the lowest energy that is counted, as in the 2s bands of N, O and F, is left out, so its count can be short.", "Energies are from the Fermi level, and states are counted down to −12 eV, or −17 for In 5s and Bi 6s. A shell may have gaps between its marks, so its centre is a mean and needn't be a level. Weight in a distant band can pull a mark far out, and the centre too.", "Densities of states are of both spins, and are converged to about 5%, except beside narrow peaks and in dips. Those at the Fermi level are averaged over about 0.1 eV, so beside a steep edge they take in its tail.", "The rest of the states lies in shells that aren't named, such as most elements' outer s, or in no orbital, as between the atoms. Most metals' empty p shells aren't projected on, so their neighbours' counts and shares take in part of that weight.", "These states are calculated without spin–orbit coupling, which would split Bi 6p and In 5p."], "structure": {"cell": {"a": 3.377, "c": 14.453}, "sites": [["Zr", "2g", 0, 0, 0.3352], ["Zr", "2h", "1/3", "2/3", 0.1692], ["In", "1a", 0, 0, 0], ["Bi", "1d", "1/3", "2/3", 0.5], ["N", "2i", "2/3", "1/3", 0.2502]], "relaxed_in": "r²SCAN", "starting_structure": "a calculated one from the Open Quantum Materials Database"}, "values": {"filled_shells": {"Zr 4d": {"electrons_per_atom": 2.8, "centre_eV": -2.93, "lower_mark_eV": -6.0, "upper_mark_eV": -0.5}, "In 5s": {"electrons_per_atom": 1.2, "centre_eV": -5.67, "lower_mark_eV": -8.1, "upper_mark_eV": -2.9}, "In 5p": {"electrons_per_atom": 2.2, "centre_eV": -2.61, "lower_mark_eV": -6.4, "upper_mark_eV": -1.0}, "Bi 6s": {"electrons_per_atom": 1.7, "centre_eV": -11.97, "lower_mark_eV": -13.6, "upper_mark_eV": -7.9}, "Bi 6p": {"electrons_per_atom": 3.3, "centre_eV": -3.72, "lower_mark_eV": -5.9, "upper_mark_eV": -0.9}, "N 2p": {"electrons_per_atom": 4.0, "centre_eV": -5.48, "lower_mark_eV": -6.4, "upper_mark_eV": -4.4}}, "states_at_the_fermi_level_per_eV_per_atom": 0.59, "mean_states_per_eV_per_atom_in_ranges_from_the_fermi_level": {"−1.5 to 0 eV": 0.37, "−0.3 to 0 eV": 0.49, "0 to 0.3 eV": 0.7, "0 to 1.5 eV": 0.6}, "shares_at_the_fermi_level_percent": {"Zr 4d": 73, "Bi 6p": 13, "In 5p": 5, "N 2p": 3, "In 5s": 1, "the rest": 4}, "states_at_the_fermi_level_per_eV_per_atom_of_its_element": {"Zr 4d": 0.87, "In 5s": 0.031, "In 5p": 0.24, "Bi 6s": 0.019, "Bi 6p": 0.6, "N 2p": 0.082}}, "ground_state": {"method": "r²SCAN", "program": "our DFT code", "energy_above_hull_meV_per_atom": 106, "magnetic_order": "none"}, "notes_on_the_results": {"notes": ["Within 1.5 eV of the Fermi level the density of states, per eV and atom and averaged over about 0.1 eV, is highest (0.81) at +1.30 eV. Within 1.5 eV of the Fermi level it is lowest (0.26) at −0.65 eV."]}, "run_times": {"this_property": ["Our DFT code, r²SCAN single point with density of states (8 atoms, 432 k-points, 2,420-point k-mesh for the density of states): 93 s on 4 vCPUs (Intel Xeon)."]}}